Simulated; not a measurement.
{"formula": "Zn2AsPO7", "space_group": "Cm", "property": "surface energy and band edges", "of": {"face": "(1 1 0)", "terminations": ["O, with O at 0.22 Å and Zn at 0.40 Å beneath it as cut", "2 O, with Zn at 0.52 Å beneath it as cut"]}, "method": {"name": "r²SCAN on a slab", "program": "dft"}, "notes": ["The slab's two sides differ, so its energy and stress are their means, and any pair of numbers is in the order of the terminations.", "The slab is bare and stoichiometric. A learned potential (PET-OMat) chose its cut.", "The remaining notes are on the crystal's structure and ground state.", "The gap in r²SCAN is typically 20 to 30% too narrow, by our tests."], "caution": "Some of these results are doubtful; see the notes after them.", "structure": {"cell": {"a": 6.682, "b": 8.31, "c": 4.726, "beta": 106.42}, "sites": [["Zn", "4b", 0, 0.1927, 0], ["As", "2a", 0.258, 0, 0.6182], ["P", "2a", 0.6954, 0, 0.4389], ["O", "2a", 0.0975, 0, 0.2756], ["O", "2a", 0.5096, 0, 0.5876], ["O", "2a", 0.8853, 0, 0.7164], ["O", "4b", 0.1893, 0.3481, 0.2607], ["O", "4b", 0.2527, 0.1678, 0.8145]], "relaxed_in": "r²SCAN", "starting_structure": "a calculated one from the Open Quantum Materials Database", "slab": {"atoms": 44, "thickness_A": 20.3, "surface_cell": {"a": 4.73, "b": 5.33, "gamma": 79.8}}}, "values": {"mean_surface_energy_J_per_m2": null, "ionisation_energy_eV": null, "electron_affinity_eV": null}, "ground_state": {"method": "r²SCAN", "program": "dft", "energy_above_hull_meV_per_atom": 13, "magnetic_order": "none"}, "notes_on_the_results": {"notes": ["As cut, the slab has an electric field inside, from a polar cut or from charge that passes between its sides, and it wasn't relaxed. Another termination of this face needn't have one. Such a field tilts a slab's levels, and makes its energy depend on its thickness. So its figures are unreliable, and none is given as a value.", "The cut breaks 12.1 Zn–O (2.05 to 2.12 Å) bonds per nm², besides 4.0 Zn–O (2.72 Å) contacts, for the two new faces together."], "on_the_method": {"known_error": "None applies, since it gives no value."}}, "run_times": {"this_property": ["The learned potential PET-OMat, first guess at the structure, which DFT may not use (11 atoms): 7 s on 4 vCPUs (AMD EPYC).", "The learned potential PET-OMat, screening and relaxations of candidate slabs, 4 runs (at most 128 atoms): from 2.2 min (1 face) to 9.1 min (13 faces) on 16 vCPUs (AMD EPYC), summing to 18 min.", "r²SCAN single point, 8 runs: from 20 s (55 atoms, 15 k-points, cell with vacuum) to 4.6 min (110 atoms, 63 k-points, cell with vacuum) on 16 vCPUs (AMD EPYC), summing to 13 min.", "r²SCAN single point, 6 runs: from 11 s (11 atoms, 90 k-points) to 45 s (33 atoms, 15 k-points, cell with vacuum) on 4 vCPUs (AMD EPYC), summing to 2.1 min.", "r²SCAN relaxation in a fixed cell, 2 runs (12 k-points, cell with vacuum): 29 s (33 atoms, 9 steps) and 43 s (55 atoms, 11 steps) on 16 vCPUs (AMD EPYC).", "r²SCAN single point with band energies (55 atoms, 15 k-points, bands at 29 k-points, cell with vacuum): 61 s on 16 vCPUs (AMD EPYC).", "r²SCAN single point with band energies, 2 runs (11 atoms, bands at 1 k-point): 9 s (48 k-points) and 10 s (75 k-points) on 4 vCPUs (AMD EPYC).", "HSE06 single point with band energies (11 atoms, 48 k-points, bands at 1 k-point): 11 s on 16 vCPUs (AMD EPYC).", "HSE06 single point (33 atoms, 6 k-points, cell with vacuum): 41 s on 16 vCPUs (AMD EPYC).", "Together these used 9.2 vCPU-hours.", "These runs were for 4 cuts of its faces together."]}}